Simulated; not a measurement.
{"formula": "Yb(SeO3)F", "space_group": "P2_1/c", "property": "band gap", "method": {"name": "HSE06, without phonons or spin–orbit coupling", "program": "dft", "known_error": "We have no test on such magnets, and in our tests on 44 magnetic insulators of 3d metals HSE06 missed the measured gap by 0.7 eV on average."}, "notes": ["The least direct gap is taken within one spin.", "Spin–orbit coupling, which is left out, splits a partly filled f shell, and may change this gap markedly.", "Coordinates of k are in the reciprocal axes of the conventional cell.", "The remaining notes are on the crystal's structure and ground state.", "r²SCAN binds trivalent Yb too weakly, by about 0.6 eV for each Yb atom beyond its usual error, and divalent YbCl₂ by 0.4, in our tests against measurement. It also puts Yb's filled 4f levels too high, which narrows the gap of a compound of divalent Yb or closes it.", "r²SCAN can choose the wrong magnetic order, or give one to a crystal that really has none."], "caution": "The crystal's structure or ground state is in some doubt; see the notes after the results.", "values": {"band_gap_eV": 3.98, "gap_type": "indirect, but nearly direct", "valence_top_at": "Γ", "conduction_bottom_at": "zone-boundary point k = (0.5, 0, 0)", "least_direct_gap_eV": 4.01, "least_direct_gap_at": "Γ", "band_gap_with_spin_orbit_eV": null}, "structure": {"cell": {"a": 6.512, "b": 6.893, "c": 7.083, "beta": 98.63}, "sites": [["Yb", "4e", 0.1378, 0.1364, 0.3256], ["Se", "4e", 0.353, 0.6188, 0.2896], ["O", "4e", 0.1776, 0.6941, 0.7792], ["O", "4e", 0.1745, 0.0295, 0.6469], ["O", "4e", 0.4828, 0.1845, 0.3615], ["F", "4e", 0.1632, 0.1205, 0.0243]], "relaxed_in": "r²SCAN", "starting_structure": "a calculated one from the Materials Project"}, "ground_state": {"method": "r²SCAN", "program": "dft", "energy_above_hull_meV_per_atom": 0, "band_gap_eV": 0.57, "band_gap_with_spin_orbit_eV": 0.59, "magnetic_order": "ferromagnetic", "kind_of_order_is_decided_in_this_method": false}, "notes_on_the_results": {"notes": ["Both edges belong to the minority spin.", "HSE06 with spin–orbit coupling isn't set up here for magnets. The change that the coupling makes in r²SCAN would leave a gap of 4.00 eV, but what it does to this partly filled shell there needn't hold in HSE06.", "The remaining notes are on the crystal's structure and ground state.", "The magnetic order is undecided, since the lowest states are too close to rank with confidence.", "The gap depends on the order: in r²SCAN and on the same k-points, another state, with opposed spins and no net moment, has a gap that is 0.09 eV wider."]}, "run_times": {"this_property": ["HSE06 single point (24 atoms, 24 k-points, spin-polarised): 9.3 min on 16 vCPUs (AMD EPYC)."]}}